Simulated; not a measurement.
{"formula": "PtI3", "space_group": "C2/c", "property": "point defect", "of": {"defect": "interstitial H"}, "method": {"name": "HSE06 supercell at one k-point, with the atoms held where r²SCAN+rVV10 left them after a search in PBEsol, and corrected for its size", "program": "VASP 6.6.1, with our DFT code for the band gap and the permittivities, and pydefect 0.10.1 for the correction", "known_error": "Hydrogen's levels were 0.09 eV from measured ones on average in eight semiconductors."}, "notes": ["Charges from +1 to −1 were calculated, in a supercell of 48 atoms whose images lie 11.8 Å apart. There, at one mean-value k-point, away from Γ, VASP relaxed twelve defect structures with PBEsol, and then, with r²SCAN+rVV10, the best at each charge that the defect held. A relaxation stops, often at its first step in the second functional, once it is predicted to gain under 4 meV more in the first or 8 meV in the second, and that gain is counted. One that runs out of steps may have up to 50 meV left. The size correction (after Kumagai and Oba) uses a static permittivity of 10 to 24 by axis, from our DFT code's perturbation theory with r²SCAN. That functional gives this crystal a direct gap of only 0.47 eV, so the permittivity is a rough one, from a coarse k-mesh that avoids the points of high symmetry.", "This method can miss carriers that trap themselves on low-spin Co in its oxides, so it may miss one on Pt here, and a shallow level may in truth be deep.", "Only its likeliest places were calculated, so a lower one may have been missed. Only the nearest neighbours are listed, so longer bonds may be left out.", "A shallow level's depth isn't the hybrid's own, since the model takes its mass and permittivity from the study in r²SCAN."], "caution": "The crystal's structure or ground state is in some doubt; see the notes after the results.", "values": {"host_band_gap_eV": 1.0, "stable_charges": [1, 0], "transition_levels": [{"charges": "+1/0", "above_valence_band_eV": 0.98, "below_conduction_band_eV": 0.02, "kind": "shallow donor"}]}, "structure": {"cell": {"a": 6.737, "b": 12.034, "c": 13.333, "beta": 100.94}, "sites": [["Pt", "4c", 0.25, 0.25, 0], ["Pt", "4e", 0, 0.595, 0.25], ["I", "8f", 0.1075, 0.246, 0.6208], ["I", "8f", 0.1314, 0.4348, 0.1382], ["I", "8f", 0.1443, 0.0992, 0.1229]], "relaxed_in": "r²SCAN+rVV10", "starting_structure": "a calculated one from the Materials Project"}, "ground_state": {"method": "r²SCAN+rVV10", "program": "our DFT code", "energy_above_hull_meV_per_atom": 0, "magnetic_order": "none"}, "notes_on_the_results": {"notes": ["VASP then ran HSE06 on three of the defect's structures and on the perfect cell, with the atoms held. Those are the states that were stable in r²SCAN or might become so, and the hybrid hasn't tested any other charge. The valence-band top is the perfect cell's highest level, moved by r²SCAN's step from its k-point to the true top, and the gap of 1.0 eV is HSE06's by our DFT code. These values leave out spin–orbit coupling, which narrows the ground state's gap by 0.05 eV.", "As the Fermi level rises through the gap, the defect's charge goes from +1 to 0. (+1/0) is shallow: no deeper state of its electron was found, and a hydrogen-like model with a calculated band mass of 0.37 free-electron masses binds it by roughly 0.02 eV. No negative state was found to be stable in the gap (though the crossing (+1/−1) lies only 0.14 eV inside the conduction band).", "Counting from the valence-band top, the study from r²SCAN+rVV10's energies, in the same gap, has (+1/0) shallow, about 0.02 eV from the conduction-band bottom by a hydrogen-like model.", "At a charge of +1, it has 2 I at 1.93 Å.", "The remaining notes are on the crystal's structure and ground state.", "The ground state's band edges weren't searched for again with spin–orbit coupling, so its gap with that may be too wide.", "In r²SCAN+rVV10, a gap as narrow as this crystal's is often half the real one, or less."]}, "run_times": {"this_property": ["Our DFT code, r²SCAN single point (16 atoms, 24 k-points): 19 s on 4 vCPUs (AMD EPYC).", "Our DFT code, r²SCAN single point (16 atoms, 80 k-points): 18 s on 16 vCPUs (AMD EPYC).", "Our DFT code, r²SCAN single point with band energies, 2 runs (16 atoms, 50 k-points): 17 s (bands at 30 k-points) and 24 s (bands at 75 k-points) on 16 vCPUs (AMD EPYC).", "Our DFT code, r²SCAN single point with band energies (16 atoms, 45 k-points, bands at 4 k-points): 29 s on 4 vCPUs (Intel Xeon).", "Our DFT code, HSE06 single point with band energies (16 atoms, 30 k-points, bands at 10 k-points): 8.9 min on 32 vCPUs (Intel Xeon).", "Our DFT code, r²SCAN DFPT permittivity and Born charges with their ground state (16 atoms, 24 k-points): 7.6 min on 16 vCPUs (AMD EPYC).", "Our DFT code, r²SCAN DFPT Γ-point phonons with their ground state (16 atoms, 24 k-points): 2.6 min on 16 vCPUs (Intel Xeon).", "pydefect, finite-size charge corrections, 14 runs: 2 to 3 s each on 4 vCPUs (AMD EPYC), summing to 30 s.", "Its runs, timed or not, include those on the perfect crystal, and the semilocal search for the defect's structures."]}}